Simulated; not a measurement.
{"material": "amorphous Ge₀.₇Si₀.₃O₂ on monolayer WS₂", "family": "amorphous insulators on monolayer channels", "design": {"channel": "WS2", "host": "Ge", "guest": "Si", "share": 0.3, "nitrogen": 0}, "what": "one periodic stack of amorphous Ge₀.₇Si₀.₃O₂ and monolayer WS₂, with two interfaces", "formula": "W12Ge30H8O90S24Si13", "method": "A stack is periodic, with one perfect trigonal prismatic sheet of 12 formula units between the two faces of a film of the insulator. The film was melted and quenched alone by the learned potential PET-MAD, with every mass set to 25 u, and four hydrogens on each face, which extra anions balance (two H₂O in an oxide). Restraints kept it within 21 Å, the anions apart, and each hydrogen on an anion near its face. That potential, with D3's dispersion, laid the sheet on the film and set the stack's height. Then r²SCAN+rVV10 relaxed its atoms for up to about eight steps at Γ, and r²SCAN at one other k-point lined up the sheet and the film's middle by the potentials at their atoms. The insulator's edges are medians over 6 cells of the glass alone, which PET-MAD quenched and r²SCAN relaxed. They are from PBE0 with 1/ε∞ of exact exchange, in one snapshot of PET-MAD's zero-point and 300 K vibrations. The sheet is cut from the 2H crystal, as r²SCAN+rVV10 relaxes that. Its edges are the free sheet's in HSE06, each moved as spin–orbit coupling moves r²SCAN's. The code is our DFT code, but for the crystal, the spin–orbit shifts and the glass's ε∞, which are VASP's.", "check_against_measurements": {"summary": "This method failed its check, against 20 barriers for holes by photoemission on MoS₂ and WS₂ of one or more layers. A change of insulator was 1.31 eV off (root mean square), where 0.5 was allowed and predicting no change gives 1.28. The values were 1.0 eV off, and the worst, one each of TiO₂ and ZnO, 2.5 eV. Three changes of channel on silica were 0.95 eV off, against 0.57. Six conduction edges by internal photoemission were from 0.4 eV too low to 1.4 eV too high. These figures are from before hydrogen was tethered to the anions in the melt. The channel's gap, which the barrier for electrons subtracts, is unchecked, as are the density, the permittivity and the bonds.", "properties": {}}, "caveats": ["The barriers rest on the dipoles of the film's faces, which the potential and the assumed amount of hydrogen set, and the standard errors leave that out. The potential feels no long-range field, and nothing keeps a film unpolarised. So a stack's barriers are for the film's middle, between faces whose own can differ by 2 eV. An insulator that is grown on a sheet may meet it quite differently, and its screening of the sheet's gap isn't included.", "A stack has a gap if r²SCAN gives it over 0.3 eV at its one k-point. The others are averaged in, and the mean is unsound if they are the majority.", "By our own rule, a cell is partly crystallised if its cations' strongest Bragg peak is over half a perfect crystal's. Glassy ones have 0.15 to 0.4 of it, and some lie between.", "The hybrid's gaps of these glasses can miss those of real films by about 2 eV either way. Silica's is 9.9 eV against a measured 8.9 (Afanas'ev and Stesmans, 2000).", "The quick quench leaves defects in some films, such as molecules of water, or silicon with under four anions."], "this_stack": {"electron_barrier_ev": 1.346, "hole_barrier_ev": 4.011, "r2scan_gap_at_one_k_point_ev": 2.241}, "mean_of_all_stacks": {"electron_barrier_ev": 1.052, "hole_barrier_ev": 4.305, "percent_with_a_gap": 81.25}, "partly_crystallised": false, "strongest_bragg_peak_of_the_cations": 0.234, "closest_pair_across_without_hydrogen": {"atoms": "S–O", "angstrom": 3.11}, "hydrogens_on_no_anion": 0, "oxygens_with_two_or_more_hydrogens": 0, "silicons_with_under_four_anions": 0, "quench_ps": 14.4, "structure_from_learned_potential": {"lattice_angstrom": [[10.97, 0.0, 0.0], [-5.485, 9.5, 0.0], [0.0, 0.0, 27.887]], "sites_fractional": [["W", 0.161, 0.6525, 0.0528], ["S", 0.8285, 0.3196, 0.9971], ["S", 0.8278, 0.3195, 0.1088], ["W", 0.3275, 0.9862, 0.0523], ["S", 0.994, 0.6519, 0.997], ["S", 0.9946, 0.6531, 0.1091], ["W", 0.1611, 0.1527, 0.0534], ["S", 0.8276, 0.8196, 0.9973], ["S", 0.829, 0.8204, 0.1094], ["W", 0.3281, 0.4862, 0.0534], ["S", 0.994, 0.152, 0.9979], ["S", 0.9946, 0.1531, 0.1094], ["W", 0.4945, 0.8198, 0.0527], ["S", 0.1619, 0.486, 0.9973], ["S", 0.1614, 0.4867, 0.1092], ["W", 0.4941, 0.3192, 0.0532], ["S", 0.1599, 0.9863, 0.9968], ["S", 0.161, 0.9849, 0.1084], ["W", 0.662, 0.6533, 0.0535], ["S", 0.3271, 0.3194, 0.9973], ["S", 0.3278, 0.3198, 0.1094], ["W", 0.8276, 0.9857, 0.0534], ["S", 0.4954, 0.6521, 0.9976], ["S", 0.4951, 0.6548, 0.1089], ["W", 0.6607, 0.153, 0.0528], ["S", 0.3277, 0.8193, 0.9965], ["S", 0.3273, 0.8201, 0.1081], ["W", 0.8281, 0.4861, 0.0531], ["S", 0.4947, 0.1535, 0.9966], ["S", 0.4934, 0.1517, 0.1087], ["W", 0.994, 0.8188, 0.0527], ["S", 0.6616, 0.4865, 0.9973], ["S", 0.6612, 0.4859, 0.1093], ["W", 0.995, 0.3197, 0.0532], ["S", 0.6619, 0.9864, 0.9968], ["S", 0.6604, 0.9868, 0.1089], ["O", 0.7949, 0.2305, 0.8732], ["Ge", 0.6757, 0.2071, 0.8268], ["O", 0.0698, 0.3022, 0.9009], ["O", 0.6547, 0.3475, 0.5711], ["Ge", 0.7363, 0.2104, 0.4439], ["O", 0.2976, 0.9556, 0.5744], ["Si", 0.4792, 0.649, 0.7047], ["Si", 0.6746, 0.4779, 0.2701], ["O", 0.7889, 0.3207, 0.4947], ["O", 0.4682, 0.0094, 0.7267], ["O", 0.7688, 0.0555, 0.4368], ["O", 0.5925, 0.8855, 0.3665], ["O", 0.5333, 0.7934, 0.7354], ["O", 0.7056, 0.3581, 0.2914], ["Ge", 0.0257, 0.0087, 0.3485], ["Ge", 0.4653, 0.7057, 0.3517], ["Ge", 0.3606, 0.7315, 0.4484], ["O", 0.5152, 0.387, 0.8019], ["Si", 0.1544, 0.5599, 0.7916], ["O", 0.4302, 0.5044, 0.7344], ["O", 0.4352, 0.6059, 0.2169], ["O", 0.2954, 0.8387, 0.8679], ["O", 0.7636, 0.0078, 0.6598], ["O", 0.9954, 0.7644, 0.4658], ["Si", 0.8932, 0.7983, 0.7715], ["Ge", 0.6885, 0.4825, 0.7805], ["Ge", 0.08, 0.2649, 0.759], ["O", 0.0487, 0.1529, 0.3814], ["O", 0.9643, 0.1005, 0.2368], ["O", 0.536, 0.4099, 0.3725], ["Ge", 0.1414, 0.1574, 0.2508], ["O", 0.3841, 0.2473, 0.5705], ["Si", 0.9534, 0.6818, 0.5172], ["O", 0.7848, 0.5784, 0.5145], ["O", 0.2515, 0.6426, 0.5875], ["O", 0.2874, 0.062, 0.4891], ["O", 0.0305, 0.5919, 0.527], ["O", 0.8265, 0.8621, 0.4333], ["O", 0.7627, 0.6598, 0.7971], ["O", 0.7781, 0.543, 0.2236], ["Si", 0.3876, 0.0296, 0.4542], ["Ge", 0.9681, 0.3099, 0.8536], ["O", 0.5125, 0.8899, 0.8207], ["O", 0.7551, 0.3832, 0.8064], ["O", 0.39, 0.8545, 0.6477], ["O", 0.0495, 0.1628, 0.4799], ["Ge", 0.6699, 0.55, 0.6672], ["Ge", 0.8785, 0.8009, 0.6039], ["O", 0.9705, 0.9265, 0.6493], ["Ge", 0.2608, 0.0818, 0.5489], ["O", 0.5053, 0.1536, 0.6339], ["Ge", 0.8159, 0.0091, 0.2732], ["O", 0.4455, 0.8832, 0.2101], ["O", 0.1093, 0.091, 0.5637], ["O", 0.5525, 0.0912, 0.4678], ["O", 0.6962, 0.4727, 0.7181], ["O", 0.2111, 0.937, 0.7042], ["O", 0.3024, 0.6224, 0.8208], ["Si", 0.0409, 0.9258, 0.87], ["O", 0.4264, 0.7872, 0.2921], ["O", 0.7988, 0.6237, 0.3997], ["O", 0.6966, 0.114, 0.7782], ["O", 0.0284, 0.8743, 0.3801], ["O", 0.5109, 0.4101, 0.2525], ["O", 0.1292, 0.4432, 0.7512], ["O", 0.753, 0.1186, 0.2925], ["O", 0.9886, 0.7994, 0.5591], ["O", 0.4498, 0.7228, 0.8972], ["O", 0.3112, 0.8596, 0.4481], ["O", 0.5382, 0.7933, 0.4636], ["Si", 0.6589, 0.5723, 0.3674], ["Ge", 0.0411, 0.195, 0.541], ["O", 0.3436, 0.6136, 0.6723], ["O", 0.964, 0.2012, 0.807], ["O", 0.6833, 0.2752, 0.3951], ["Ge", 0.5361, 0.287, 0.4117], ["O", 0.8458, 0.8986, 0.7433], ["Si", 0.3468, 0.0495, 0.7346], ["Si", 0.2738, 0.69, 0.6424], ["Ge", 0.9628, 0.1732, 0.4301], ["O", 0.6202, 0.6773, 0.6759], ["Ge", 0.1139, 0.7561, 0.7155], ["O", 0.1552, 0.0818, 0.3043], ["O", 0.0361, 0.4845, 0.8339], ["Ge", 0.6709, 0.8662, 0.4204], ["O", 0.5277, 0.4079, 0.6405], ["O", 0.1189, 0.3752, 0.5523], ["O", 0.3025, 0.021, 0.7903], ["O", 0.4794, 0.0842, 0.2852], ["Ge", 0.7416, 0.9871, 0.5963], ["O", 0.126, 0.6633, 0.667], ["Ge", 0.899, 0.9964, 0.6897], ["O", 0.9259, 0.3062, 0.4244], ["O", 0.5159, 0.1401, 0.8587], ["O", 0.5935, 0.6704, 0.3846], ["O", 0.2041, 0.8597, 0.2646], ["Ge", 0.4494, 0.9904, 0.6069], ["Si", 0.3885, 0.766, 0.8515], ["Si", 0.5176, 0.2885, 0.6046], ["O", 0.4169, 0.5548, 0.3156], ["O", 0.552, 0.3576, 0.4702], ["O", 0.9613, 0.9996, 0.8949], ["O", 0.8575, 0.9352, 0.3213], ["Ge", 0.6888, 0.3953, 0.5112], ["O", 0.2111, 0.0325, 0.8781], ["O", 0.8736, 0.1299, 0.5651], ["Ge", 0.5558, 0.9467, 0.7614], ["Si", 0.9112, 0.7784, 0.421], ["Ge", 0.3893, 0.3405, 0.757], ["O", 0.7068, 0.5947, 0.311], ["O", 0.3907, 0.2103, 0.7205], ["O", 0.7496, 0.8354, 0.5806], ["O", 0.2213, 0.1087, 0.2067], ["O", 0.3234, 0.658, 0.3899], ["O", 0.8149, 0.6332, 0.6296], ["O", 0.6755, 0.2029, 0.2062], ["O", 0.1606, 0.6963, 0.7672], ["O", 0.9502, 0.7311, 0.7313], ["Ge", 0.3824, 0.914, 0.2655], ["Ge", 0.1586, 0.5459, 0.5376], ["Ge", 0.3949, 0.473, 0.261], ["O", 0.5882, 0.9837, 0.5777], ["O", 0.0046, 0.8916, 0.8129], ["O", 0.0236, 0.1705, 0.706], ["O", 0.2234, 0.341, 0.2511], ["Ge", 0.6587, 0.1937, 0.2687], ["O", 0.2247, 0.2615, 0.7832], ["O", 0.2637, 0.5917, 0.4867], ["Ge", 0.3396, 0.0104, 0.8495], ["O", 0.6913, 0.8629, 0.2391], ["O", 0.3887, 0.1182, 0.4058], ["O", 0.9854, 0.7773, 0.8982], ["Ge", 0.51, 0.7787, 0.2352], ["H", 0.1463, 0.7595, 0.2597], ["H", 0.7168, 0.2992, 0.1953], ["H", 0.7482, 0.5805, 0.1978], ["H", 0.2022, 0.0144, 0.2137], ["H", 0.0128, 0.1013, 0.8976], ["H", 0.012, 0.713, 0.8851], ["H", 0.5209, 0.7988, 0.9159], ["H", 0.1679, 0.3728, 0.8978]]}, "structure_after_r2scan": {"lattice_angstrom": [[10.97, 0.0, 0.0], [-5.485, 9.5, 0.0], [0.0, 0.0, 27.887]], "sites_fractional": [["W", 0.1767, 0.5922, 0.0542], ["S", 0.844, 0.2587, 0.9977], ["S", 0.8438, 0.259, 0.1101], ["W", 0.3434, 0.9257, 0.0541], ["S", 0.0105, 0.5927, 0.9976], ["S", 0.0098, 0.592, 0.1103], ["W", 0.1771, 0.0924, 0.0544], ["S", 0.844, 0.76, 0.9979], ["S", 0.8433, 0.7585, 0.1104], ["W", 0.3442, 0.4258, 0.0539], ["S", 0.0106, 0.0925, 0.9984], ["S", 0.0104, 0.0925, 0.1106], ["W", 0.5099, 0.7586, 0.0539], ["S", 0.1775, 0.4263, 0.9981], ["S", 0.1778, 0.4259, 0.1105], ["W", 0.5103, 0.2588, 0.0535], ["S", 0.1767, 0.9258, 0.9979], ["S", 0.177, 0.9255, 0.1106], ["W", 0.6774, 0.5922, 0.0537], ["S", 0.3429, 0.2585, 0.9975], ["S", 0.3449, 0.2598, 0.1101], ["W", 0.8435, 0.9258, 0.0544], ["S", 0.5107, 0.5923, 0.9975], ["S", 0.5113, 0.592, 0.1098], ["W", 0.6764, 0.0924, 0.054], ["S", 0.3427, 0.759, 0.998], ["S", 0.3432, 0.7585, 0.1102], ["W", 0.8437, 0.4256, 0.0538], ["S", 0.5098, 0.0916, 0.9973], ["S", 0.5096, 0.0927, 0.11], ["W", 0.0103, 0.7591, 0.0541], ["S", 0.6774, 0.4257, 0.9973], ["S", 0.6766, 0.425, 0.11], ["W", 0.0107, 0.2592, 0.0542], ["S", 0.677, 0.9257, 0.9978], ["S", 0.6758, 0.9255, 0.1105], ["O", 0.7844, 0.2372, 0.8725], ["Ge", 0.6649, 0.2216, 0.8276], ["O", 0.0459, 0.2824, 0.9006], ["O", 0.6522, 0.3636, 0.5701], ["Ge", 0.7341, 0.2292, 0.4421], ["O", 0.2944, 0.972, 0.5724], ["Si", 0.4749, 0.6632, 0.7051], ["Si", 0.6835, 0.5098, 0.269], ["O", 0.7856, 0.3371, 0.4936], ["O", 0.452, 0.0115, 0.7255], ["O", 0.7663, 0.0745, 0.4354], ["O", 0.5905, 0.9064, 0.3656], ["O", 0.5291, 0.8074, 0.7358], ["O", 0.7074, 0.3858, 0.2906], ["Ge", 0.0272, 0.0312, 0.3489], ["Ge", 0.4635, 0.7276, 0.3498], ["Ge", 0.3591, 0.7504, 0.4474], ["O", 0.5044, 0.3962, 0.8012], ["Si", 0.1451, 0.5692, 0.7926], ["O", 0.4236, 0.5157, 0.7332], ["O", 0.4361, 0.6357, 0.2151], ["O", 0.2927, 0.8496, 0.8688], ["O", 0.7531, 0.017, 0.6599], ["O", 0.993, 0.785, 0.4659], ["Si", 0.8836, 0.808, 0.7701], ["Ge", 0.6787, 0.4945, 0.7808], ["Ge", 0.0698, 0.2772, 0.7576], ["O", 0.054, 0.1745, 0.3831], ["O", 0.9636, 0.134, 0.2401], ["O", 0.5345, 0.4312, 0.372], ["Ge", 0.1395, 0.1785, 0.2507], ["O", 0.3824, 0.2633, 0.5692], ["Si", 0.95, 0.6996, 0.5167], ["O", 0.7816, 0.5957, 0.514], ["O", 0.2426, 0.6548, 0.5879], ["O", 0.2851, 0.0809, 0.4877], ["O", 0.0273, 0.6093, 0.5255], ["O", 0.826, 0.8835, 0.4326], ["O", 0.7495, 0.6726, 0.7953], ["O", 0.799, 0.5836, 0.2265], ["Si", 0.3853, 0.0483, 0.4527], ["Ge", 0.9574, 0.3101, 0.8533], ["O", 0.5093, 0.9056, 0.8209], ["O", 0.7474, 0.3989, 0.808], ["O", 0.3815, 0.8697, 0.6463], ["O", 0.0391, 0.1757, 0.4807], ["Ge", 0.6652, 0.5633, 0.6678], ["Ge", 0.8726, 0.8145, 0.604], ["O", 0.9646, 0.9423, 0.6485], ["Ge", 0.2577, 0.099, 0.5475], ["O", 0.5022, 0.1686, 0.6327], ["Ge", 0.8147, 0.0371, 0.2759], ["O", 0.4458, 0.9127, 0.2109], ["O", 0.1072, 0.1088, 0.5632], ["O", 0.55, 0.1098, 0.4662], ["O", 0.6863, 0.4811, 0.7183], ["O", 0.1964, 0.9461, 0.7071], ["O", 0.2981, 0.6388, 0.8187], ["Si", 0.0299, 0.9203, 0.8682], ["O", 0.4219, 0.8097, 0.2922], ["O", 0.7961, 0.6433, 0.4003], ["O", 0.6812, 0.1327, 0.7767], ["O", 0.0267, 0.8932, 0.3796], ["O", 0.5237, 0.4463, 0.2482], ["O", 0.1206, 0.4559, 0.7507], ["O", 0.7513, 0.1451, 0.2965], ["O", 0.9845, 0.8146, 0.5594], ["O", 0.4495, 0.7296, 0.8948], ["O", 0.3089, 0.8783, 0.4468], ["O", 0.5367, 0.8143, 0.4627], ["Si", 0.6573, 0.594, 0.3673], ["Ge", 0.0353, 0.2103, 0.5414], ["O", 0.3412, 0.6307, 0.672], ["O", 0.9493, 0.2067, 0.8041], ["O", 0.6804, 0.2941, 0.3935], ["Ge", 0.5335, 0.3065, 0.4105], ["O", 0.8408, 0.9138, 0.7431], ["Si", 0.3369, 0.0594, 0.7354], ["Si", 0.2677, 0.7043, 0.6427], ["Ge", 0.96, 0.192, 0.4296], ["O", 0.6169, 0.6915, 0.6767], ["Ge", 0.1017, 0.7646, 0.7169], ["O", 0.1566, 0.107, 0.305], ["O", 0.0336, 0.4877, 0.8361], ["Ge", 0.6691, 0.8848, 0.419], ["O", 0.5243, 0.4228, 0.6397], ["O", 0.1129, 0.3915, 0.5507], ["O", 0.3035, 0.0391, 0.7918], ["O", 0.4781, 0.1102, 0.2859], ["Ge", 0.7356, 0.0002, 0.5964], ["O", 0.1211, 0.6759, 0.6684], ["Ge", 0.8915, 0.0095, 0.6893], ["O", 0.9243, 0.3258, 0.4232], ["O", 0.5076, 0.1538, 0.8612], ["O", 0.5913, 0.6919, 0.3842], ["O", 0.2018, 0.8841, 0.2658], ["Ge", 0.4444, 0.0052, 0.6056], ["Si", 0.3866, 0.7782, 0.8513], ["Si", 0.5152, 0.3043, 0.6036], ["O", 0.4204, 0.5788, 0.3133], ["O", 0.5503, 0.3759, 0.4692], ["O", 0.9329, 0.9773, 0.8912], ["O", 0.8578, 0.9618, 0.3234], ["Ge", 0.6862, 0.4124, 0.5104], ["O", 0.1973, 0.0361, 0.8781], ["O", 0.8717, 0.1475, 0.5682], ["Ge", 0.5474, 0.9604, 0.7614], ["Si", 0.9099, 0.7988, 0.4206], ["Ge", 0.3796, 0.3507, 0.7561], ["O", 0.7081, 0.6205, 0.3115], ["O", 0.3796, 0.2191, 0.7198], ["O", 0.7449, 0.8497, 0.5797], ["O", 0.2016, 0.1107, 0.2067], ["O", 0.3225, 0.6769, 0.3891], ["O", 0.8094, 0.6472, 0.6296], ["O", 0.6746, 0.2172, 0.2079], ["O", 0.1399, 0.7022, 0.7696], ["O", 0.935, 0.7382, 0.7286], ["Ge", 0.3803, 0.9396, 0.2663], ["Ge", 0.1548, 0.563, 0.5367], ["Ge", 0.4013, 0.5007, 0.2577], ["O", 0.5823, 0.9956, 0.5769], ["O", 0.0012, 0.895, 0.8103], ["O", 0.016, 0.1847, 0.704], ["O", 0.2326, 0.3626, 0.2482], ["Ge", 0.6583, 0.2186, 0.2702], ["O", 0.2147, 0.274, 0.7821], ["O", 0.2646, 0.6134, 0.4871], ["Ge", 0.3327, 0.0213, 0.8513], ["O", 0.6899, 0.8891, 0.2427], ["O", 0.3859, 0.1379, 0.4046], ["O", 0.9856, 0.7704, 0.8937], ["Ge", 0.5096, 0.807, 0.235], ["H", 0.1433, 0.7839, 0.2605], ["H", 0.7373, 0.3098, 0.195], ["H", 0.7818, 0.6327, 0.2011], ["H", 0.1863, 0.0202, 0.2179], ["H", 0.9754, 0.0778, 0.8963], ["H", 0.0515, 0.7372, 0.8903], ["H", 0.531, 0.7992, 0.9118], ["H", 0.1472, 0.3354, 0.8975]]}, "definitions": "The barrier for holes is the channel's valence edge less the insulator's, and that for electrons is the insulator's conduction edge less the channel's. By our own rule, the glass's valence edge passes over one filled level for every 20 anions, which in oxides usually puts it 0.2 to 0.7 eV under the highest, and with nitrogen can put it further. Its conduction edge passes over up to as many empty levels that are spread over fewer than ten atoms.", "run_times": ["r²SCAN and HSE06 on the channel in our DFT code, 2 runs (3 to 12 atoms): 22 to 28 s each on 16 vCPUs (AMD EPYC, Intel Xeon).", "melt, quench and vibrations of the glass with PET-MAD, 6 runs (111 atoms): 1,515 to 1,641 s each on 4 vCPUs (AMD EPYC).", "r²SCAN relaxation of the glass in our DFT code, 6 runs (111 atoms): 100 to 684 s each on 16 vCPUs (AMD EPYC).", "levels of the glass in our DFT code, once with HSE06 and twice with dielectric-dependent PBE0, 6 runs (111 atoms): 326 to 715 s each on 16 vCPUs (AMD EPYC, Intel Xeon).", "melt and quench of the film with PET-MAD, 16 runs (141 atoms): 900 to 4,262 s each on 4 vCPUs (AMD EPYC, Intel Xeon).", "relaxation of the sheet on the film with PET-MAD and D3, 16 runs (177 atoms): 357 to 1,102 s each on 4 vCPUs (AMD EPYC, Intel Xeon).", "r²SCAN+rVV10 relaxation of the stack in our DFT code, 16 runs (177 atoms): 71 to 198 s each on 16 vCPUs (AMD EPYC, Intel Xeon)."]}